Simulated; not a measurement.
{"formula": "Zr5VFe4", "space_group": "P4/mmm", "property": "magnetic moments under pressure", "method": {"name": "r²SCAN, from cells of slightly less and more volume with the shape and atoms relaxed, at 0 K", "program": "dft", "known_error": "In our tests of r²SCAN on three strongly magnetic metals, the net moment's fall with pressure was within 12% of the measured one in two of them, but three times too small in YFe₂, and in 29 crystals whose d ln m/d ln V was 1 or more, another meta-GGA found no magnetic order in half, and typically differed by a factor of two in the rest."}, "notes": ["The remaining notes are on the crystal's structure and ground state.", "r²SCAN puts the magnetic metals Cr, Fe and Co too low in energy beside many of their compounds, so one that has been made can seem unstable, most of all where that element is among its competing phases.", "r²SCAN can give a metal moments that are too large, or that the real one lacks, and can choose the wrong order."], "values": {"log_moment_slope_with_log_volume": 3.08, "hydrostatic_bulk_modulus_GPa": 112}, "structure": {"cell": {"a": 3.238, "c": 16.078}, "sites": [["Zr", "1a", 0, 0, 0], ["Zr", "2g", 0, 0, 0.1948], ["Zr", "2g", 0, 0, 0.3892], ["V", "1d", 0.5, 0.5, 0.5], ["Fe", "2h", 0.5, 0.5, 0.099], ["Fe", "2h", 0.5, 0.5, 0.2952]], "relaxed_in": "r²SCAN", "starting_structure": "a guess, made by putting other elements into a known structure and scaling its cell"}, "ground_state": {"method": "r²SCAN", "program": "dft", "energy_above_hull_meV_per_atom": 96, "magnetic_order": "ferrimagnetic"}, "notes_on_the_results": {"notes": ["With 2% less and more volume (steps of 0.02 in ln V), and the shape and atoms relaxed, in the same magnetic order, the pressure changes by +2.41 and −2.07 GPa, which is a bulk modulus of 112 GPa. Each 1% of volume changes a by 0.34% and c by 0.32%.", "The integral of the spin density's size, which is 1.18 μB per atom, changes by −5.68% when squeezed and by +6.62% when stretched, so d ln m/d ln V is 3.08."]}, "run_times": {"this_property": ["r²SCAN relaxation in a fixed cell, 5 runs (20 atoms, 256 k-points, spin-polarised): from 93 s (4 steps) to 2.1 min (2 steps) on 16 vCPUs (Intel Xeon), summing to 9.6 min."]}}